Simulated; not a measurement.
{"material": "amorphous SiO₂/largely crystalline HfO₂ with an oxide layer of 50% Be and 50% Nb", "family": "dipole layers between amorphous silica and largely crystalline hafnia", "design": {"dopant": "Nb", "codopant": "Be", "share": 50}, "added_cations_1e14_per_cm2": {"Be": 3.63, "Nb": 3.63}, "method": "Learned potentials made this structure. NEP89 quenched the two films, and PET-MAD relaxed them, and then, with every mass set to 25 u, melted the middle of the stack at 5000 K, held it at 3200 K for 4.5 ps, cooled it to 1400 K in 9 ps and then to 100 K, and relaxed it. r²SCAN at 500 eV (PAW, Γ point, dipole correction) then relaxed it for up to 12 steps, towards 0.12 eV/Å. Atoms tagged 0 stayed where the potentials put them, and those tagged 2 moved as one body. The undoped stacks' and crystalline oxides' values were calculated beforehand in the DFT code, with the same PAW files. A threshold shift is the vacuum step of a blank, which is the same stack with a layer of HfO₂, less this stack's.", "check_against_measurements": "This method missed its check: for six elements, differences between mean shifts were 0.32 V off, where 0.25 was allowed and predicting no change gives 0.44. That supports a large change's direction, and not its size. The other quantities are unchecked. No measured shift was compared for Be. No measured shift was compared for Nb.", "limits": "There is no silicon channel, gate metal or fixed charge, and the layer was put at the interface by hand. The potentials have no explicit long-range electrostatics. PET-MAD's energies favour large dipoles more than r²SCAN's do, so it probably exaggerates differences between layers. The slab's free faces can set its gap. The melt's height is fixed by an assumed volume for each oxide, which the added thickness mostly repeats.", "note": "This is one small glass. Its step scatters from glass to glass by 0.6 to 1.2 V, depending on the layer, so only the mean of many is a prediction. A state's shares are as the DFT code divides it among the atoms, and another division would give other shares.", "zero_of_the_shifts": "The blank only adds HfO₂ to HfO₂, which should shift nothing, yet its vacuum step lies 0.26 ± 0.05 V from that of the stack with no layer, for an unknown cause. So the zero of these shifts is unsure by about that much, and those from the blank were mostly more negative than the measured ones. This layer's mean shift is negative from the blank and positive from the stack with no layer, so the calculation doesn't show which way it moves a threshold.", "threshold_shift_of_all_cells_V": {"mean": -0.103, "standard_error": 0.074, "cells": 126, "mean_from_the_stack_with_no_layer": 0.166}, "r2SCAN": {"vacuum_step_hafnia_less_silica_eV": -1.512, "slab_gap_eV": 3.496, "highest_filled_state_shares": {"O": 0.95, "Si": 0.0, "Hf": 0.04, "Nb": 0.0, "Be": 0.0}, "lowest_empty_state_shares": {"O": 0.32, "Si": 0.0, "Hf": 0.05, "Nb": 0.62, "Be": 0.0}, "threshold_shift_V": -0.35, "largest_force_left_eV_per_angstrom": 0.079, "dopants": {"Be": {"effective_coordination_number": 3.12, "oxygen_bond_angstrom": 1.574, "share_of_its_oxygens_on_Si": 0.31, "share_of_its_oxygens_on_Hf": 0.46}, "Nb": {"effective_coordination_number": 4.16, "oxygen_bond_angstrom": 1.903, "share_of_its_oxygens_on_Si": 0.22, "share_of_its_oxygens_on_Hf": 0.67}}, "Si_O_Si_bridges": 45, "oxygens_on_one_Si": 7, "O_O_bonds": 0}, "structure_from_the_learned_potentials": {"cell_angstrom": [10.5, 10.5, 29.0], "elements": "O O O O Si O Si O O O O O Si O O Si Si Si O Si Si O O O Si O Si O O Si O O O Si O O O O O Si Si O O Si O O O O O Si Si O O O O O O Si Si O Si O O O Si Si O O Si O O Si O Hf Hf O O O O O O O O O O O O Hf O O Hf Hf O O O Hf Hf O O Hf O Hf Hf O Hf Hf Hf Hf O O Hf O Hf O O O O O O O O O O Hf O O O O Hf Hf Hf Hf O O O O Hf O Hf O O Hf O O O Nb Be O Nb O Be O O O Nb Be O O O O O O O Nb O Be", "tags": "0100111100100001010001101111000100100000111011001000101111110001101011012121122222111221122212221112111211211122221211112111212221121222222121111111111111111111111111", "positions_angstrom": [[7.958, 3.794, 7.81], [6.13, 8.689, 10.243], [5.118, 6.359, 5.51], [9.864, 5.05, 6.259], [2.87, 9.757, 9.722], [0.768, 2.88, 9.928], [3.427, 4.636, 11.111], [3.86, 8.132, 15.396], [9.252, 0.925, 7.961], [0.346, 1.408, 5.828], [5.035, 4.612, 11.468], [6.62, 9.999, 7.824], [1.799, 3.466, 8.772], [5.679, 4.941, 7.598], [5.818, 0.955, 5.65], [0.102, 7.706, 12.34], [1.825, 1.175, 6.506], [7.016, 9.614, 11.224], [1.164, 7.209, 6.716], [4.845, 2.131, 6.201], [5.746, 4.946, 5.966], [6.564, 3.414, 9.851], [6.678, 2.652, 12.39], [1.703, 10.051, 6.511], [0.87, 1.439, 10.683], [6.298, 0.032, 12.362], [7.909, 6.788, 11.943], [7.598, 4.981, 11.828], [5.318, 7.782, 7.839], [0.31, 5.913, 7.29], [3.46, 8.271, 6.165], [2.801, 4.144, 12.497], [8.858, 8.914, 8.99], [5.643, 9.071, 8.772], [2.861, 8.848, 11.031], [2.117, 8.838, 8.59], [7.311, 4.863, 5.501], [4.976, 3.59, 5.449], [1.847, 2.175, 7.794], [2.095, 8.552, 6.991], [9.36, 7.484, 9.569], [10.404, 1.823, 14.948], [7.744, 0.248, 10.297], [9.296, 1.217, 6.331], [8.725, 0.952, 13.069], [3.115, 3.846, 9.686], [4.357, 10.012, 9.09], [9.771, 6.56, 8.316], [8.114, 6.763, 10.305], [6.4, 3.652, 8.282], [5.002, 7.804, 6.239], [8.697, 2.614, 5.755], [0.014, 7.73, 10.691], [8.28, 0.032, 5.782], [10.267, 0.358, 10.222], [7.818, 8.498, 12.074], [3.062, 6.19, 10.772], [9.014, 0.008, 9.285], [7.057, 1.256, 13.1], [1.615, 7.239, 12.704], [6.719, 10.214, 6.186], [3.318, 1.574, 5.928], [5.481, 2.404, 7.711], [0.61, 1.731, 12.278], [10.017, 2.057, 13.428], [8.514, 4.124, 6.313], [2.26, 0.686, 10.227], [6.064, 8.851, 5.562], [6.466, 3.911, 11.364], [9.414, 6.552, 12.707], [1.253, 4.799, 8.023], [2.96, 7.444, 11.792], [6.268, 2.426, 21.727], [8.549, 9.49, 19.443], [7.732, 2.423, 23.12], [1.123, 2.213, 17.438], [10.205, 4.08, 19.884], [1.015, 5.926, 21.73], [1.015, 9.43, 21.727], [1.018, 2.429, 21.737], [8.99, 9.439, 21.529], [3.779, 7.68, 23.486], [7.774, 0.798, 19.644], [2.625, 0.898, 19.221], [7.213, 5.974, 17.77], [6.585, 4.171, 23.549], [3.742, 9.44, 21.53], [0.897, 0.413, 18.304], [4.444, 2.704, 17.439], [3.777, 4.178, 23.497], [5.155, 7.674, 22.02], [7.737, 5.923, 23.119], [1.826, 4.722, 16.317], [1.34, 7.678, 23.539], [8.993, 2.427, 21.538], [5.149, 0.676, 22.019], [7.767, 4.23, 16.898], [4.987, 0.682, 19.904], [9.982, 5.92, 18.017], [10.399, 0.679, 22.022], [1.97, 9.108, 18.625], [5.157, 7.06, 14.288], [3.783, 9.607, 19.421], [6.59, 7.674, 23.545], [3.786, 5.738, 19.431], [2.811, 6.406, 16.279], [7.737, 9.427, 23.116], [3.953, 2.454, 19.368], [10.333, 0.776, 19.887], [6.986, 2.236, 16.861], [2.487, 5.926, 23.116], [6.264, 9.425, 21.73], [2.486, 2.427, 23.124], [9.025, 4.178, 23.493], [5.006, 4.2, 19.913], [1.333, 0.676, 23.548], [7.246, 9.644, 17.576], [6.689, 1.195, 14.687], [2.09, 6.292, 18.44], [7.75, 4.008, 19.061], [9.024, 0.675, 23.494], [9.957, 9.353, 17.982], [4.338, 0.37, 15.838], [8.619, 5.944, 19.441], [6.582, 0.676, 23.545], [8.955, 5.422, 15.52], [3.775, 0.679, 23.493], [1.336, 4.18, 23.551], [10.402, 7.679, 22.017], [8.879, 2.399, 19.377], [0.575, 7.672, 18.057], [10.401, 4.175, 22.025], [7.43, 7.784, 19.337], [8.992, 5.929, 21.533], [9.029, 7.68, 23.486], [3.744, 5.924, 21.533], [2.486, 9.43, 23.114], [3.742, 2.431, 21.538], [5.149, 4.172, 22.024], [2.554, 3.957, 19.259], [6.266, 5.922, 21.734], [0.945, 4.288, 18.02], [4.682, 7.654, 19.854], [4.163, 2.969, 14.556], [4.332, 7.57, 12.63], [5.069, 2.05, 15.814], [4.224, 9.382, 16.201], [7.006, 6.568, 13.412], [8.208, 4.926, 13.979], [9.581, 3.48, 17.208], [10.343, 2.248, 16.441], [4.676, 9.08, 17.681], [3.924, 5.57, 14.649], [1.257, 7.581, 16.235], [7.888, 0.415, 16.396], [3.504, 4.205, 13.852], [9.318, 3.522, 13.333], [8.642, 9.885, 15.108], [10.288, 9.089, 13.051], [6.856, 4.137, 14.986], [4.567, 6.307, 17.584], [6.37, 7.682, 15.958], [9.367, 1.122, 17.331], [6.101, 7.627, 17.741], [9.979, 7.648, 19.94], [9.223, 9.886, 13.683]]}, "structure_after_r2SCAN": {"cell_angstrom": [10.5, 10.5, 29.0], "elements": "O O O O Si O Si O O O O O Si O O Si Si Si O Si Si O O O Si O Si O O Si O O O Si O O O O O Si Si O O Si O O O O O Si Si O O O O O O Si Si O Si O O O Si Si O O Si O O Si O Hf Hf O O O O O O O O O O O O Hf O O Hf Hf O O O Hf Hf O O Hf O Hf Hf O Hf Hf Hf Hf O O Hf O Hf O O O O O O O O O O Hf O O O O Hf Hf Hf Hf O O O O Hf O Hf O O Hf O O O Nb Be O Nb O Be O O O Nb Be O O O O O O O Nb O Be", "tags": "0100111100100001010001101111000100100000111011001000101111110001101011012121122222111221122212221112111211211122221211112111212221121222222121111111111111111111111111", "positions_angstrom": [[7.958, 3.794, 7.81], [6.174, 8.652, 10.225], [5.118, 6.359, 5.51], [9.864, 5.05, 6.259], [2.883, 9.729, 9.73], [0.798, 2.863, 9.945], [3.453, 4.581, 11.053], [3.856, 7.855, 15.305], [9.252, 0.925, 7.961], [0.346, 1.408, 5.828], [5.056, 4.64, 11.44], [6.62, 9.999, 7.824], [1.799, 3.466, 8.772], [5.679, 4.941, 7.598], [5.818, 0.955, 5.65], [0.187, 7.654, 12.303], [1.825, 1.175, 6.506], [7.018, 9.627, 11.181], [1.164, 7.209, 6.716], [4.845, 2.131, 6.201], [5.746, 4.946, 5.966], [6.568, 3.4, 9.84], [6.64, 2.652, 12.349], [1.703, 10.051, 6.511], [0.893, 1.405, 10.674], [6.193, 0.034, 12.237], [7.976, 6.775, 11.965], [7.639, 4.964, 11.789], [5.318, 7.782, 7.839], [0.31, 5.913, 7.29], [3.46, 8.271, 6.165], [2.82, 3.983, 12.389], [8.858, 8.914, 8.99], [5.643, 9.071, 8.772], [2.919, 8.799, 11.024], [2.117, 8.838, 8.59], [7.311, 4.863, 5.501], [4.976, 3.59, 5.449], [1.847, 2.175, 7.794], [2.095, 8.552, 6.991], [9.389, 7.494, 9.565], [10.231, 1.592, 14.867], [7.744, 0.259, 10.257], [9.296, 1.217, 6.331], [8.636, 0.84, 12.875], [3.159, 3.814, 9.618], [4.357, 10.012, 9.09], [9.771, 6.56, 8.316], [8.13, 6.829, 10.341], [6.4, 3.652, 8.282], [5.002, 7.804, 6.239], [8.697, 2.614, 5.755], [0.077, 7.689, 10.653], [8.28, 0.032, 5.782], [10.29, 0.334, 10.191], [7.908, 8.608, 12.133], [3.054, 6.128, 10.728], [9.025, 0.006, 9.272], [7.011, 1.221, 12.975], [1.685, 7.172, 12.678], [6.719, 10.214, 6.186], [3.318, 1.574, 5.928], [5.481, 2.404, 7.711], [0.614, 1.63, 12.267], [9.929, 1.86, 13.34], [8.514, 4.124, 6.313], [2.28, 0.654, 10.236], [6.064, 8.851, 5.562], [6.48, 3.921, 11.338], [9.483, 6.514, 12.673], [1.253, 4.799, 8.023], [3.019, 7.378, 11.754], [6.285, 2.095, 21.599], [8.587, 9.264, 19.3], [7.75, 2.093, 22.992], [1.131, 1.87, 17.295], [10.298, 3.682, 19.775], [1.032, 5.595, 21.603], [1.032, 9.1, 21.599], [1.035, 2.098, 21.609], [9.008, 9.108, 21.402], [3.796, 7.349, 23.358], [7.78, 0.53, 19.513], [2.641, 0.566, 19.055], [7.18, 5.685, 17.681], [6.602, 3.841, 23.421], [3.759, 9.11, 21.403], [0.907, 0.058, 18.151], [4.481, 2.432, 17.328], [3.794, 3.847, 23.369], [5.172, 7.344, 21.893], [7.755, 5.592, 22.991], [1.824, 4.394, 16.192], [1.357, 7.348, 23.411], [9.01, 2.096, 21.41], [5.166, 0.346, 21.891], [7.813, 3.976, 16.809], [4.993, 0.348, 19.779], [9.945, 5.578, 17.918], [10.416, 0.348, 21.894], [1.974, 8.758, 18.514], [5.162, 6.817, 14.217], [3.774, 9.288, 19.309], [6.608, 7.343, 23.417], [3.805, 5.402, 19.296], [2.809, 6.078, 16.163], [7.755, 9.097, 22.988], [3.982, 2.12, 19.238], [10.327, 0.396, 19.741], [7.028, 2.015, 16.733], [2.504, 5.595, 22.988], [6.282, 9.095, 21.603], [2.503, 2.097, 22.997], [9.042, 3.847, 23.365], [5.024, 3.873, 19.787], [1.351, 0.345, 23.42], [7.257, 9.397, 17.423], [6.682, 1.119, 14.556], [2.084, 5.943, 18.33], [7.793, 3.756, 18.996], [9.042, 0.345, 23.366], [9.972, 8.996, 17.835], [4.414, 0.077, 15.723], [8.591, 5.715, 19.34], [6.599, 0.346, 23.417], [9.091, 5.114, 15.468], [3.793, 0.348, 23.365], [1.354, 3.849, 23.423], [10.42, 7.348, 21.89], [8.904, 2.131, 19.248], [0.576, 7.321, 17.937], [10.418, 3.845, 21.897], [7.452, 7.541, 19.208], [9.009, 5.598, 21.406], [9.047, 7.349, 23.359], [3.762, 5.593, 21.405], [2.504, 9.1, 22.987], [3.76, 2.1, 21.411], [5.167, 3.842, 21.896], [2.592, 3.619, 19.116], [6.283, 5.591, 21.606], [0.963, 3.938, 17.91], [4.721, 7.326, 19.726], [4.151, 2.695, 14.426], [4.411, 7.442, 12.562], [5.063, 1.789, 15.687], [4.238, 9.102, 16.102], [7.084, 6.559, 13.386], [8.264, 4.806, 13.919], [9.57, 3.111, 17.197], [10.302, 1.903, 16.374], [4.672, 8.787, 17.574], [3.946, 5.302, 14.525], [1.251, 7.234, 16.115], [7.874, 0.154, 16.21], [3.518, 3.958, 13.747], [9.267, 3.354, 13.23], [8.419, 9.617, 14.837], [10.32, 9.022, 13.006], [6.859, 4.095, 14.901], [4.56, 6.001, 17.466], [6.374, 7.412, 15.876], [9.394, 0.736, 17.169], [6.105, 7.355, 17.655], [10.0, 7.32, 19.821], [8.933, 9.493, 13.342]]}, "run_times": ["melt and quench of 2 cells with the learned potential PET-MAD, 64 runs (166 atoms): 3,505 to 8,430 s each on 4 vCPUs (AMD EPYC).", "r²SCAN relaxation, 128 runs (166 atoms): 115 to 928 s each on 16 vCPUs (AMD EPYC, Intel Xeon).", "HSE06 single point, 4 runs (166 atoms): 408 to 660 s each on 16 vCPUs (AMD EPYC, Intel Xeon)."]}